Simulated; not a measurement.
{"formula": "TiN", "space_group": "Fm-3m", "property": "the thermal expansion, the Grüneisen parameter, and the volume and bulk modulus when warm", "method": {"name": "quasi-harmonic phonons, starting from the crystal as relaxed in r²SCAN", "program": "The DFT code; the learned potential PET-OMAD; the learned potential PET-MAD; the learned potential PET-OMat", "settings": {"functional": "r2SCAN", "axes": false}, "run_in": "r²SCAN", "by_quantity": ["bulk modulus: r²SCAN, Reuss's bound at 300 K", "Grüneisen parameter, linear thermal expansion: r²SCAN, quasi-harmonic to first order, at 300 K", "heat capacity: r²SCAN, quasi-harmonic to first order, at constant pressure, with the electrons' part, if any, at 300 K", "mean linear thermal expansion: r²SCAN, quasi-harmonic to first order"], "in_general": "Phonons at a few wavevectors are calculated with the crystal pulled and pushed, after relaxing it in the chosen functional. Grüneisen's relation gives the expansion, at the volume of 0 K. Further anharmonicity and magnetic disorder are left out. For 50 simple crystals at 300 K, PBEsol and r²SCAN were typically 5–10% off measurement, and one time in ten a quarter off (Adachi, 2009; Corruccini and Gniewek, 1961; others). The DFT code gives the forces and stresses. Our own scripts take the compliance and the phonons by finite differences, and sum over the modes. Learned potentials, on structures that they relaxed, usually guide the choice of wavevectors and swelling.", "caveats": ["Learned potentials only chose its wavevectors and screened its stability.", "This first-order formula was chosen here over the full quasi-harmonic one because it matched measured expansions better, and this crystal may have been among those compared."]}, "structure": {"cell": {"a": 4.232}, "sites": [["Ti", "4a", 0, 0, 0], ["N", "4b", 0.5, 0.5, 0.5]], "relaxed_in": "r²SCAN", "starting_structure": "a measured one from the Crystallography Open Database"}, "values": {"mean_linear_thermal_expansion_at_300_K_by_r²SCAN_in_10⁻⁶/K": 7.0, "mean_linear_thermal_expansion_from_300_to_1000_K_by_r²SCAN_in_10⁻⁶/K": 8.6, "mean_Grüneisen_parameter_at_300_K_by_r²SCAN": 1.85, "thermal_pressure_coefficient_at_300_K_by_r²SCAN_in_MPa/K": 6.02, "Reuss_bulk_modulus_at_300_K_by_r²SCAN_in_GPa": "284.0 (and 295.1 at 0 K without vibrations)", "heat_capacity_at_constant_pressure_at_300_K_by_r²SCAN_in_J/(K·mol_of_atoms)": 18.9, "volume_at_300_K_with_vibrations_by_r²SCAN_in_Å³_per_atom": "9.58 (and 9.48 without them)", "mean_linear_thermal_expansion_at_300_K_in_the_full_quasi-harmonic_approximation_by_r²SCAN_in_10⁻⁶/K": 7.2, "share_of_the_positive_part_of_the_expansion_at_300_K_that_modes_with_a_negative_Grüneisen_parameter_cancel_by_r²SCAN_in_%": 0}, "notes_on_the_results": {"notes": ["Thermal expansion, quasi-harmonic to first order, in the DFT code with r²SCAN. The phonons are frozen waves at 2 special wavevectors, in supercells of up to 8 atoms, with the crystal pulled and pushed by up to 0.8%. The wavevectors were chosen by the learned potentials PET-OMAD and PET-MAD, which give 6.4 and 7.5 × 10⁻⁶/K for the mean coefficient, on structures that the potentials relaxed and DFT didn't. In our tests such a set typically missed a denser one's mean coefficient by 1%, and one time in ten by 4%.", "At 300 K the mean linear coefficient is 7.0 × 10⁻⁶/K. The mean coefficient is 2.2 at 100 K, 5.3 at 200 K, 7.9 at 400 K, 8.4 at 500 K, 8.9 at 700 K, 9.3 at 1000 K and 9.5 at 1300 K, and averages 8.6 from 300 to 1000 K. The modes and the stiffness are kept as at 0 K, so a real crystal's coefficient usually rises further when hot.", "At 300 K the coefficient is the mean Grüneisen parameter, 1.85, times the heat capacity, 3.25 J/(K cm³), over three times the bulk modulus, 287.3 GPa by Reuss's bound, all at the volume that zero-point motion gives at 0 K. The first two multiply to the thermal pressure coefficient, by which the pressure rises at fixed volume: 6.02 MPa/K. The full quasi-harmonic approximation, which lets the crystal soften as it swells and here, as a simplification, takes each frequency as a straight line in the strain, gives 7.2 × 10⁻⁶/K, which is no surer.", "The lower half of the modes, at 242 cm⁻¹ on average and with 96% of their kinetic energy on Ti, have a Grüneisen parameter of 1.91, and add 4.3 × 10⁻⁶/K to the mean coefficient. For the upper half (545 cm⁻¹, 96% on N) those are 1.78 and 2.6. In our test, a finer set of wavevectors typically moved such a parameter by under 0.1, but by up to 0.4, and a frequency by up to 6%. The electrons add 0.1 × 10⁻⁶/K to the mean coefficient. No mode at these wavevectors has a negative Grüneisen parameter.", "Zero-point motion changes the static crystal's volume by +0.76%, and warming to 300 K by a further +0.32%, which makes 9.58 Å³ per atom. That takes the bulk modulus from the static crystal's 295.1 GPa to 284.0. The heat capacity at 300 K is 18.7 J/(K·mol of atoms) at constant volume, and 18.9 at constant pressure. Of each, 0.3 is the electrons'.", "The calculated modes' frequencies follow, in cm⁻¹ at the volume of 0 K, with each one's Grüneisen parameter under an even pressure in brackets. At q = (1/4, 1/4, 1/4), which stands for 25.0% of the zone: 2 × 171 (2.27), 286 (1.40), 2 × 529 (1.91), 553 (1.78). At q = (3/4, 1/4, 1/4), which stands for 75.0% of the zone: 228 (2.26), 231 (1.91), 298 (1.44), 536 (1.83), 543 (1.80), 565 (1.62). Here q is in the reciprocal axes of the conventional cell.", "In DFT the crystal is stable at the wavevectors that were calculated, near the volume that zero-point motion gives it, and hasn't been tested elsewhere. The electrons are smeared by 0.25 eV, which can hide an instability that comes from states near the Fermi level. The crystal is stable throughout the zone in the learned potentials PET-OMAD, PET-MAD and PET-OMat, on structures that the potentials relaxed and DFT didn't. Left out are defects, melting and other changes of phase, and any anharmonicity beyond the modes' shift with strain."], "on_the_method": {"caveats": ["The wavevectors were chosen by the learned potentials PET-OMAD and PET-MAD, which give 6.4 and 7.5 × 10⁻⁶/K for the mean coefficient, on structures that the potentials relaxed and DFT didn't. In our tests such a set typically missed a denser one's mean coefficient by 1%, and one time in ten by 4%.", "For the upper half (545 cm⁻¹, 96% on N) those are 1.78 and 2.6. In our test, a finer set of wavevectors typically moved such a parameter by under 0.1, but by up to 0.4, and a frequency by up to 6%."]}}, "run_times": {"this_calculation": ["The learned potential PET-OMAD, relaxation, and quasi-harmonic phonons in supercells (2-atom unit cell): 44 s on 4 vCPUs (AMD EPYC).", "The learned potential PET-MAD, relaxation, and quasi-harmonic phonons in supercells (2-atom unit cell): 54 s on 4 vCPUs (AMD EPYC).", "The learned potential PET-OMat, relaxation, and quasi-harmonic phonons in supercells (2-atom unit cell): 44 s on 4 vCPUs (AMD EPYC).", "r²SCAN single point, 12 runs: from 2 s (2 atoms, 23×23×23 k-mesh) to 57 s (8 atoms, 385 k-points) on 4 vCPUs (Intel Xeon), summing to 4.3 min.", "Together these used 27 vCPU-minutes."]}}